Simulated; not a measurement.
{"material": "amorphous SiO₂/largely crystalline HfO₂ with an oxide layer of 50% W and 50% Yb, at 10.9×10¹⁴ cations/cm²", "family": "thinner and thicker dipole layers between amorphous silica and largely crystalline hafnia", "design": {"dopant": "Yb", "codopant": "W", "share": 50, "cations": 12}, "added_cations_1e14_per_cm2": {"W": 5.44, "Yb": 5.44}, "method": "Learned potentials made this structure. NEP89 quenched the two films, and PET-MAD relaxed them, and then, with every mass set to 25 u, melted the middle of the stack at 5000 K, held it at 3200 K for 4.5 ps, cooled it to 1400 K in 9 ps and then to 100 K, and relaxed it. r²SCAN in VASP at 420 eV (PAW, Γ point, dipole correction) then relaxed it for up to 12 steps, towards 0.12 eV/Å. Atoms tagged 0 stayed where the potentials put them, and those tagged 2 moved as one body. A threshold shift is the vacuum step of a blank, which is the same stack with a layer of HfO₂, less this stack's. The learned potential is poor for open 4f shells, so it melted Lu in place of Yb, and only the DFT relaxation tells the two apart. There Yb is trivalent, with its 4f electrons held in the core, so their levels are left out of the gap. Our DFT code has no PAW file of Eu, Gd or Yb with 4f in the core, so VASP calculated these cells. The undoped ones are our DFT code's. The blank's layer has as many cations as this one. What HSE06 adds to the blank is taken from a blank with eight. No cell was tested for whether bonds still join the silica to the hafnia.", "check_against_measurements": {"summary": "At these doses this method failed its check, on La, Al and Y. With 4 cations their shifts from the blank were 0.165 V off (root mean square), where predicting no shift gives 0.166, and with 12 they were 0.37 V off, against 0.29. From the stack with no layer, which wasn't the check's zero, they were 0.05 and 0.20 V off. At both doses the three came out in the measured order, and differences between them were 0.04 and 0.31 V off, against 0.26 and 0.47 for predicting none. The measured values were interpolated or scaled from other doses. The other elements, and the gap, thickness and energy, are unchecked.", "properties": {}}, "limits": "There is no silicon channel, gate metal or fixed charge, and the layer was put at the interface by hand. The potentials have no explicit long-range electrostatics. PET-MAD's energies favour large dipoles more than r²SCAN's do, so it probably exaggerates differences between layers. The slab's free faces can set its gap. The melt's height is fixed by an assumed volume for each oxide, which the added thickness mostly repeats.", "zero_of_the_shifts": "The blank only adds HfO₂ to HfO₂, which should shift nothing, yet its vacuum step lies 0.41 ± 0.05 V from that of the stack with no layer, for an unknown cause. So the zero of these shifts is unsure by about that much, and those from the blank were mostly more negative than the measured ones. This layer's mean shift is negative from the blank and positive from the stack with no layer, so the calculation doesn't show which way it moves a threshold.", "cells": 128, "threshold_shift_V": {"mean": -0.281, "standard_error": 0.092}, "added_thickness_angstrom": {"mean": 5.118, "standard_error": 0.025}, "slab_gap_r2SCAN_plus_HSE06_opening_eV": {"mean": 3.575, "standard_error": 0.067}, "energy_per_cation_from_crystalline_oxide_eV": {"mean": 0.129, "standard_error": 0.022}, "single_cells_shifts_V": [-0.89, 0.05, 0.78, 2.12, 0.57, 0.87, -1.49, 0.7, 1.39, -1.01, 0.87, 0.08, -1.48, 0.94, -0.13, -0.83, 1.54, 0.31, -0.14, -0.61, 1.85, -0.08, 0.91, -0.14, -1.25, 0.9, 0.62, 1.67, -1.99, -0.21, 0.69, -0.25, -2.15, -0.11, 0.79, 0.28, -0.42, -1.01, -2.04, -0.34, -1.78, -0.81, -0.95, -2.79, 0.57, -1.36, -0.21, 0.14, 1.05, 0.91, -1.47, -0.4, -0.5, -1.71, -0.28, -0.12, -0.0, -0.82, 0.77, 1.24, -0.41, -0.78, -3.18, -2.97, -0.05, -0.28, -0.9, 0.58, 0.6, -0.83, 1.03, -1.36, -1.62, -1.17, -0.31, -0.65, 0.76, 0.6, -0.71, 0.83, 0.63, 0.7, 1.16, -0.72, -0.44, -1.42, -0.15, -0.79, -1.56, -0.07, -0.84, -0.14, -1.07, -1.83, -1.55, -1.08, -0.72, -0.6, -0.5, -0.66, 0.13, 0.06, 0.06, -1.72, -0.73, -0.8, -0.19, 0.19, 1.41, 1.21, -1.63, 1.22, -0.18, -0.81, 0.27, -1.18, 0.86, -1.26, -0.9, -1.32, 0.66, -1.49, 0.1, 1.45, -0.44, -1.72, 0.63, -0.19], "report": "Means over 128 cells, each ± its standard error. Learned potentials melted, quenched and relaxed them, and r²SCAN relaxed their middles further.\nThreshold shift from the blank: −0.28 ± 0.09 V. Single cells scatter by 1.04 V, with quartiles of −0.92, −0.23 and +0.61 V.\nThat is a dipole of −0.07 ± 0.02 D for each added cation, counted positive where the hafnia's side is positive.\nFrom the stack with no layer, the shift would be +0.13 ± 0.09 V. At this dose that zero came nearer the measurements, on the three elements that were compared. The two zeros give opposite signs here.\nFormal ionic charges on the same atoms, with no electronic screening, would give +0.02 ± 0.41 V from the blank.\nNo measured shift was compared for W.\nNo measured shift was compared for Yb.\nW: effective coordination number 4.5, with W–O bonds of 1.84 Å. Of its oxygens, 13% also bind Si and 40% Hf. Its depths have a standard deviation of 2.1 Å.\nYb: effective coordination number 5.3, with Yb–O bonds of 2.20 Å. Of its oxygens, 30% also bind Si and 36% Hf. Its depths have a standard deviation of 2.7 Å.\nAgainst the stack with no layer, Si–O–Si bridges change by −1.4 ± 0.2 a cell, and oxygens on just one Si by +2.8 ± 0.4. Against the blank, whose HfO₂ itself opens about two bridges, they change by +1.0 ± 0.2 and −2.0 ± 0.4.\nThickness added to the stack with no layer: +5.12 ± 0.02 Å. The melt was held 5.03 Å taller, by an assumed 46.2 Å³ for each added cation with its oxygen, so this thickness mostly repeats an input.\nGap of the whole slab: 3.57 ± 0.07 eV, against 5.10 in the blank. It is r²SCAN's mean of 2.52 eV, plus the 1.05 eV that HSE06 adds in 4 of the cells.\nIn r²SCAN the highest filled state lies 93% on O, with 30% in the two unmelted outer layers. In r²SCAN the lowest empty state lies 71% on W, 21% on O, with 0% in the two unmelted outer layers. A state's shares are of its weight inside VASP's PAW spheres, and another division would give other shares.\nEnergy to take in a cation from WO₃ (space group 14, relaxed in r²SCAN in VASP) and Yb₂O₃ (space group 206, relaxed in r²SCAN in VASP): +0.13 ± 0.02 eV. It includes what the fast quench leaves in the glass.\nThe learned potential is poor for open 4f shells, so it melted Lu in place of Yb, and only the DFT relaxation tells the two apart. The undoped ones are our DFT code's.\nThe blank's layer has as many cations as this one. What HSE06 adds to the blank is taken from a blank with eight. No cell was tested for whether bonds still join the silica to the hafnia.\nr²SCAN's root mean square force on the melted atoms was 0.37 eV/Å before it relaxed them. The largest force left in a cell has a median of 0.29 eV/Å, and is at most 2.52.", "run_times": ["melt and quench of 2 cells with the learned potential PET-MAD, 64 runs (183 atoms): 2,363 to 5,221 s each on 4 vCPUs (AMD EPYC, Intel Xeon).", "r²SCAN relaxation in VASP, 128 runs (183 atoms): 1,918 to 6,652 s each on 16 vCPUs (AMD EPYC, Intel Xeon).", "HSE06 single point in VASP, 4 runs (183 atoms): 1,917 to 3,871 s each on 16 vCPUs (AMD EPYC)."]}